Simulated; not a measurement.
{"material": "amorphous Ta₅₆Pb₂₉Ti₈Ge₇ oxide", "family": "optical oxide films and glasses", "design": {"base": "Ta", "second": "Ti", "second_percent": 8, "third": "Pb", "third_percent": 29, "fourth": "Ge", "fourth_percent": 7}, "nominal_atomic_percent": {"Ge": 2.34, "O": 66.56, "Pb": 9.7, "Ta": 18.73, "Ti": 2.68}, "method": "One cell of this glass, which learned potentials quenched from the melt and DFT then relaxed. One cell's values scatter about the glass's. Springs kept the hot anions from pairing. So fast a quench leaves more disorder than a real glass has, and the composition may really crystallise or unmix. VASP then calculated the cells in r²SCAN+rVV10 at one k-point, without spin. A learned potential proposes how the ions follow a strain or a field, and directions in which it slides are pinned. That can leave one cell's modulus a fifth too high. The moduli are Voigt's averages, an upper bound. Neighbours are counted within 1.32 times the cation's usual distance to its three nearest anions, and their means are over the cations. The mean bond length averages each kind of bond's median. The formation energy is from the elements' crystals and molecules, with no correction. The electrons' responses are plain r²SCAN's. The spectrum is of independent electrons on a finer mesh, with the empty bands raised by HSE06's shift. Tauc's line is fitted where α is 30,000 to 200,000 per cm, and no gap is given where it ends well below the cells' lowest transitions. The index is at 633 nm, from ε∞ in a finite field, with that spectrum's dispersion.", "check_against_measurements": {"summary": "Against measurements on dense films and bulk glasses of oxides and oxynitrides, this method's mean error, and its root-mean-square error in a change, were: density 1% low and 5% (45 cases); Young's modulus 18% low and 21% (29 cases); index 1% high and 3% (34 cases); dielectric constant κ 3% low and 37% (76 cases); Tauc gap 13% low and 23% (31 cases, and 1 with no value). Over amorphous materials of all sorts, they were 1% high and 2% for 50 bond lengths, and 1% high and 13% for 53 coordination numbers. No formation energy or thermal conductivity was compared.", "properties": {"density": {"bar": "met", "least_change_taken_as_resolved": "12%"}, "Young's modulus": {"bar": "missed, with an error in a change of 21% (23% among films), against a bar of 11% and 64% for predicting no change", "least_change_taken_as_resolved": "26%"}, "refractive index": {"bar": "missed, with an error in a change of 4.1% among films, against a bar of 3.5% and 19% for predicting no change", "least_change_taken_as_resolved": "7%"}, "dielectric constant κ": {"bar": "missed, with an error in a change of 37% (45% among films), against a bar of 15% and 90% for predicting no change", "least_change_taken_as_resolved": "57%"}, "Tauc gap": {"bar": "missed, with an error in a change of 23%, against a bar of 9% and 39% for predicting no change", "least_change_taken_as_resolved": "26%"}, "mean bond length": {"bar": "missed, with an error in a change of 2.7% among films, against a bar of 2% and 22% for predicting no change", "least_change_taken_as_resolved": "4%"}, "mean coordination number": {"bar": "missed, with an error in a change of 13% (15% among films), against a bar of 10% and 69% for predicting no change", "least_change_taken_as_resolved": "17%"}}}, "atoms_in_the_cell": {"Ge": 2, "O": 64, "Pb": 9, "Ta": 18, "Ti": 3}, "density_g_per_cm3": 7.534, "youngs_modulus_gpa": 77.133, "mean_coordination": 5.75, "mean_bond_length_angstrom": 2.15, "formation_energy_ev_per_atom": -2.675, "static_dielectric_constant": 21.293, "refractive_index": 2.16, "tauc_gap_ev": 4.167, "bulk_modulus_gpa": 59.226, "shear_modulus_gpa": 30.061, "electronic_dielectric_constant": 4.453, "hse06_gap_between_levels_at_gamma_ev": 4.151, "failures": [], "structure_from_the_learned_potential": {"cubic_cell_side_angstrom": 11.326, "positions_angstrom": {"Ge": [[3.273, 0.947, 11.309], [1.735, 8.492, 10.301]], "O": [[7.594, 3.512, 0.456], [6.926, 6.159, 5.608], [9.188, 6.263, 11.066], [5.052, 9.007, 1.535], [3.547, 4.18, 3.49], [5.283, 7.288, 7.456], [10.205, 4.269, 0.986], [9.578, 8.904, 9.612], [4.37, 6.434, 4.589], [8.729, 2.372, 2.614], [3.834, 0.196, 1.445], [10.301, 5.058, 9.114], [10.404, 11.273, 9.672], [7.65, 9.311, 0.437], [7.706, 11.115, 9.504], [3.401, 2.206, 7.353], [4.033, 0.451, 9.841], [11.02, 7.666, 7.958], [7.358, 8.394, 3.129], [8.402, 6.874, 8.335], [0.471, 7.35, 10.653], [3.078, 7.768, 9.416], [8.062, 3.188, 5.265], [2.174, 5.647, 1.29], [1.569, 3.238, 5.72], [8.536, 0.547, 0.619], [6.621, 0.049, 2.42], [1.179, 9.697, 9.106], [8.208, 8.849, 5.538], [5.541, 9.578, 9.498], [1.51, 5.553, 3.921], [9.808, 6.736, 5.02], [0.795, 1.75, 8.501], [9.471, 10.692, 7.325], [5.446, 4.037, 6.531], [10.391, 9.876, 0.848], [4.908, 5.882, 1.87], [8.623, 0.414, 4.933], [5.495, 0.194, 7.401], [1.618, 0.632, 11.004], [7.727, 4.313, 9.289], [6.099, 2.192, 8.576], [10.87, 1.064, 3.52], [7.992, 5.797, 3.076], [10.461, 1.979, 6.263], [3.028, 4.743, 9.971], [3.121, 5.61, 6.939], [9.817, 2.514, 10.123], [0.855, 3.307, 10.695], [1.237, 3.217, 2.043], [5.693, 6.646, 10.282], [10.818, 3.514, 3.877], [2.82, 7.925, 2.916], [2.512, 9.196, 0.363], [10.943, 1.191, 1.051], [4.085, 10.509, 3.653], [3.56, 2.654, 0.373], [10.227, 9.814, 3.641], [11.227, 9.524, 6.222], [6.163, 1.297, 11.055], [1.506, 10.407, 2.553], [5.631, 2.309, 2.331], [2.812, 1.763, 3.698], [5.251, 1.583, 4.999]], "Pb": [[0.562, 7.257, 5.68], [6.967, 6.666, 1.025], [1.613, 4.215, 8.135], [5.685, 3.82, 10.213], [6.472, 4.106, 3.842], [10.994, 6.646, 1.308], [1.419, 1.102, 6.405], [8.902, 1.453, 8.144], [8.541, 4.968, 7.177]], "Ta": [[7.179, 1.766, 1.259], [10.644, 2.782, 2.042], [1.731, 3.682, 3.936], [11.103, 10.904, 2.307], [4.928, 7.857, 9.203], [9.468, 10.131, 5.412], [4.782, 5.846, 6.291], [3.283, 9.552, 2.113], [8.065, 7.083, 4.448], [5.836, 0.221, 9.275], [8.991, 10.396, 10.88], [9.166, 4.241, 10.506], [4.435, 1.036, 3.331], [5.109, 2.078, 6.862], [3.395, 6.032, 2.867], [10.82, 9.557, 8.243], [2.303, 4.068, 0.182], [9.491, 2.154, 4.712]], "Ti": [[6.688, 9.643, 1.982], [9.796, 6.927, 9.333], [0.242, 1.483, 10.14]]}}, "structure_relaxed_by_dft": {"cubic_cell_side_angstrom": 11.235, "positions_angstrom": {"Ge": [[3.197, 0.954, 0.04], [1.768, 8.416, 10.211]], "O": [[7.565, 3.326, 0.442], [6.979, 6.156, 5.474], [9.069, 6.208, 10.967], [5.187, 9.039, 1.624], [3.512, 4.145, 3.512], [5.242, 7.401, 7.228], [10.094, 4.219, 0.975], [9.482, 8.807, 9.576], [4.487, 6.411, 4.4], [8.591, 2.334, 2.646], [3.797, 0.21, 1.493], [10.238, 5.01, 9.052], [10.304, 11.128, 9.602], [7.568, 9.013, 0.239], [7.674, 11.167, 9.592], [3.398, 2.36, 7.367], [3.925, 0.475, 9.776], [10.918, 7.655, 7.848], [7.559, 8.49, 2.982], [8.319, 6.849, 8.253], [0.479, 7.291, 10.558], [3.06, 7.69, 9.235], [7.997, 3.077, 5.327], [1.998, 5.615, 1.286], [1.46, 3.166, 5.709], [8.178, 0.027, 1.129], [6.301, 0.127, 2.673], [1.203, 9.655, 9.064], [8.178, 8.769, 5.486], [5.513, 9.539, 9.445], [1.481, 5.492, 3.911], [9.867, 6.714, 4.873], [0.812, 1.632, 8.412], [9.199, 10.501, 7.331], [5.518, 4.118, 6.576], [10.333, 9.657, 0.835], [4.712, 5.728, 1.635], [8.465, 0.347, 4.721], [5.502, 0.277, 7.381], [1.527, 0.627, 11.051], [7.642, 4.311, 9.217], [6.016, 2.232, 8.663], [10.794, 1.045, 3.406], [7.998, 5.83, 2.932], [10.4, 1.58, 6.139], [3.039, 4.742, 9.876], [3.127, 5.622, 6.726], [9.71, 2.453, 9.962], [0.828, 3.273, 10.565], [1.189, 3.128, 2.017], [5.677, 6.559, 10.024], [10.683, 3.439, 3.861], [2.812, 7.857, 2.911], [2.663, 9.074, 0.325], [10.603, 1.116, 0.951], [3.969, 10.421, 3.738], [3.506, 2.664, 0.395], [10.27, 9.676, 3.679], [11.217, 9.692, 6.249], [6.04, 1.143, 11.118], [1.527, 10.289, 2.454], [5.529, 2.382, 2.346], [2.739, 1.755, 3.727], [5.189, 1.659, 5.032]], "Pb": [[0.718, 7.296, 5.474], [6.878, 6.738, 0.887], [1.665, 4.175, 7.974], [5.588, 3.921, 10.258], [6.52, 4.149, 3.755], [10.866, 6.641, 1.332], [1.517, 0.966, 6.34], [8.742, 1.452, 8.052], [8.486, 4.958, 7.084]], "Ta": [[7.043, 1.673, 1.392], [10.53, 2.704, 1.992], [1.696, 3.578, 3.922], [11.017, 10.732, 2.269], [4.905, 7.837, 9.02], [9.39, 10.11, 5.413], [4.823, 5.885, 6.145], [3.358, 9.476, 2.112], [8.137, 7.102, 4.32], [5.755, 0.254, 9.284], [8.906, 10.22, 10.819], [9.074, 4.196, 10.42], [4.421, 1.006, 3.397], [5.115, 2.18, 6.898], [3.334, 5.956, 2.802], [10.747, 9.53, 8.184], [2.251, 4.071, 0.151], [9.399, 2.073, 4.661]], "Ti": [[6.858, 9.76, 1.909], [9.732, 6.871, 9.232], [0.202, 1.437, 10.037]]}}, "run_times": ["melt and quench on the learned potential PET-MAD-S 1.6 (with VASP's single points, to correct its pressure), 6 runs (96 to 102 atoms): 8,726 to 9,168 s each on 4 vCPUs (AMD EPYC).", "r²SCAN+rVV10 relaxation in VASP, 6 runs (96 to 102 atoms): 1,599 to 7,457 s each on 16 vCPUs (AMD EPYC).", "r²SCAN response to a field in VASP, 4 runs (96 to 102 atoms): 2,172 to 2,923 s each on 16 vCPUs (AMD EPYC).", "r²SCAN response to a field in VASP (again, by damped steps, as the Born charges had missed their sum rule), 4 runs (96 to 102 atoms): 2,531 to 4,950 s each on 16 vCPUs (AMD EPYC, Intel Xeon).", "r²SCAN+rVV10 force constants in VASP, 4 runs (96 to 102 atoms): 1,042 to 2,173 s each on 16 vCPUs (AMD EPYC, Intel Xeon).", "r²SCAN+rVV10 elastic constants in VASP, 6 runs (96 to 102 atoms): 1,098 to 3,086 s each on 16 vCPUs (AMD EPYC).", "HSE06 levels in VASP, 4 runs (96 to 102 atoms): 269 to 531 s each on 16 vCPUs (AMD EPYC).", "r²SCAN optical spectrum in VASP, 4 runs (96 to 102 atoms): 415 to 1,358 s each on 16 vCPUs (AMD EPYC)."]}